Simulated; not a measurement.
{"film": "amorphous In–Ga–Zn oxide (In:Ga:Zn = 1:1:4)", "defect": "one added H", "series": "Added H atoms in amorphous In–Ga–Zn oxide (In:Ga:Zn = 1:1:4), from site to site", "method": "Plane-wave PAW DFT in our DFT code, at the one k-point (¼, ¼, ¼) and at the film's own fixed lattice. r²SCAN found the structures, with the middle of a smooth cutoff at 330 eV in the searches and then at 540 eV. HSE06, DD-PBE0 and HISS are single points at those structures, at 510 eV. DD-PBE0 has 1/ε∞ = 0.272 of exact exchange, by the film's calculated ε∞, and HISS is a double range-separated hybrid. An even number of electrons was relaxed without spin, and then tested for a lower magnetic state in r²SCAN, but in the hybrids only at saddles with a narrow gap. \"HSE06, relaxed\" is no single point, but has each structure converged again in HSE06. At each charge DFT relaxed starting structures about the site, and for a full shell that stayed there a learned potential proposed more. The lowest form at the site was taken, which needn't be the lowest in the cell. Where hops were searched, it then settled, step by step, into any lower minimum that it reaches with its electrons kept, either over less than 0.2 eV or, if that minimum is no hop away, by a way no higher than its lowest hop. Values are for the settled form unless they say otherwise. H was searched throughout one sphere, of radius 3.5 Å about an O, so its forms lie at different places. At +1 it's a hydroxyl. At −1 it was searched as H⁻ on metal, and separately as a hydroxyl beside two electrons that metals trap within 4.2 Å of the H, and a level takes the lower of those in each method unless it says otherwise. That second search mostly began by drawing two metals together as the O between them made way. It had no learned potential, hops or settling, so how fast its form arises is unknown, and charge 0 wasn't started from it. A hop moves an O or H by over 1.5 Å to another site, or changes what an H is bonded to. It keeps any trapped electrons at every minimum and saddle on its way, and in r²SCAN has a barrier back of at least 0.15 eV. Its barrier is r²SCAN's highest saddle over the start, with no zero-point energy or correction for images. Where it has several, those within 0.1 eV of that one were tested too, and some lower ones, as where its prefactor is large. Its rate adds the waiting time over any of them that lengthens the wait by a quarter or more in some method. An untested one may still be the slowest. A rate is along that one way, and counts no time in any minimum but the start. A hop's end may fall further. A single hop may be undone, so these aren't the activation energies of diffusion. Climbing-image nudged elastic bands (NEBs) ran towards the likeliest neighbouring minima. A saddle was sought at each hump, and any that converged was relaxed down both sides, until saddles, or NEBs with no hump, joined the two ends, or a few rounds had run. The lowest hops found are given, with each sort of end in turn. Rates are from harmonic transition-state theory with quantum modes and no thermal expansion, times Skodje and Truhlar's tunnelling factor for a parabolic barrier. A prefactor is one saddle's rate divided by exp(−barrier/kT), so it includes the zero-point energy, which the barrier leaves out. Every method's rate has r²SCAN's prefactor, in which any other mode within 15 cm⁻¹ of zero counts as 15. The modes are the whole cell's, at the lower cutoff. Structures and charges are r²SCAN's. In, Ga and Zn count as bonded to O within 2.65, 2.35 and 2.5 Å, and to H within 2.45, 2.2 and 2.25. A bond to O is broken or made if it passes that by 0.15 Å on both sides. Coordinates are in Å from the O, the vacant site, the H or the middle of two H.", "film's_making": "The film is modelled by 6 cubic, periodic and stoichiometric cells of 156 atoms, with no surface and no hydrogen of their own. A learned potential cooled each from a melt, at 10 K/ps from 1,900 to 700 K, at no pressure. 2 more of this film's cells were dropped for beginning to crystallise. r²SCAN relaxed the cells to zero pressure, though a cube keeps a shear stress of about 1 GPa, and aged them: it put a vacancy (neutral, and +2) or a proton at each O, or a hydride beside each metal atom, relaxed, undid that and relaxed again, and kept any form that was over 0.04 eV lower with no O–O or metal–metal bond. A wider search can still find lower ones. A sputtered or ALD film isn't made so, and its structure may differ.", "known_errors": "At 34 sites r²SCAN's search was repeated with twice the effort and another seed. Of their 50 lowest barriers, 37 stayed within 0.05 eV. The rest moved by a median of 24%, and three several-fold, mostly as the defect began in another form. At the full cutoff and with opposite finite differences, 12 hops' r²SCAN prefactors moved by 0.08 of a decade (root mean square; 20%), but the harmonic approximation itself wasn't tested. Converged again in cells eight times as large, in r²SCAN at the lower cutoff, 61 barriers moved by 0.10 eV (root mean square; 12% of their mean), and most where the defect rearranges the film widely. Nine more had saddles whose filled level lay over r²SCAN's conduction edge or within 0.3 eV of it, and at least four of those ionised. Even with their electrons kept at the defect, the nine fell by 25% on average (17% in HSE06 at those structures), and two by over 75%. At the same structures, 31 r²SCAN barriers differed in VASP by 0.05 eV (root mean square; 6%). Against the RPA at the same structures, 36 barriers of defects with H were on average 12% lower in r²SCAN, and 7 to 8% in HSE06 and DD-PBE0, while HISS's scattered by 12%. For 24 of bare vacancies, the root mean square difference was 5% in HSE06 and DD-PBE0, 10% in r²SCAN and 14% in HISS. ", "lab_check": "We found no measurement of single hops in a film, or of H⁻'s, so only H⁺'s long-range diffusion was tested. For H⁺ in crystalline In₂O₃, HSE06's diffusivity at 450 °C was 6 times the measured one, within our bar of 30 times, but its activation energy was 44% (0.21 eV) too high, which misses our bar of 25%. In amorphous InGaZnO₄, HSE06's diffusivity (a geometric mean of eight cells) was off from four measured ones by a factor of 12 (from the logarithms' root mean square), within the bar of 30, being about 12 times too low at 100 °C and 19 times too high at 400. Its activation energy was 54% (0.44 eV) over the slope through those four, which misses the bar of 25%, and the other methods' were 46 to 68% over. The search was widened after the first comparison, in which HSE06 had a factor of 14 and 61%. The four are from one study, by way of a later paper's figure, of films rich in H whose ratio we took to be 1:1:1, and don't lie on one line: deuterium's slope up to 200 °C is 0.89 eV, and H's from 300 °C is 1.29. In crystalline ZnO, where we set no bar as measured slopes disagree, HSE06's diffusivity at 300 °C was about 85 times two measured ones, which traps may lower. Models of films' anneals and transistors' drift that were built on like calculations have missed their tests against measurements.", "cell": {"atoms": "In12 Ga12 Zn48 O84", "side_Å": 12.51, "film's_density_g/cm³": 5.7}, "site": "cell 6, site 94, an O that was chosen at random, apart from its cell's others", "charges": [{"charge": "+1", "start": {"hydrogen_is": "a hydroxyl", "hydrogen": [{"nearest_O_Å": 0.99, "next_O_Å": 1.75, "between_those_O_Å": 2.66, "nearest_O's_metals": "Ga at 1.87 Å (4 O), Ga at 1.94 Å (5 O)", "Bader_charge_e": 0.64}]}, "search": "17 relaxations at neighbouring places, 27 NEBs and 29 saddles", "hops": [{"hop": "the proton moves to another O", "saddles_on_the_way": 2, "H_moves_Å": [1.94], "film's_change": {"furthest_move": "Ga by 0.86 Å", "move_over_0.5_Å": "1 Ga", "bonds_broken": "1 Ga–O", "bonds_made": "1 Ga–O and 1 Zn–O"}, "saddle": {"its_unstable_mode_moves_most": "H", "hydrogen": [{"nearest_O_Å": 1.153, "next_O_Å": 1.33, "between_those_O_Å": 2.47, "nearest_O's_metals": "Ga at 1.85 Å (4 O), Zn at 2.07 Å (4 O), Zn at 2.21 Å (4 O)", "Bader_charge_e": 0.63}], "atoms_within_3.5_Å_of_the_moving_H_xyz": "H 0.00 0.00 0.00; O -0.42 0.93 0.54; O 0.71 -0.93 -0.63; Zn 1.29 0.66 1.68; Ga 0.49 -0.17 -2.29; O -1.09 -1.95 1.26; Ga -2.19 0.99 1.03; O -1.35 -0.02 -2.29; O 2.71 0.19 0.51; Ga 2.41 -1.74 -0.19; Zn -0.30 -3.10 -0.10; Zn 0.25 3.04 0.67; Zn 2.63 1.61 -0.96; Zn -0.51 -1.30 3.00; O 1.56 1.34 -2.62; Ga -2.05 1.68 -2.17; O 1.27 -0.55 3.19; Zn -2.40 -1.74 -1.86", "imaginary_wavenumber_cm⁻¹": 699}, "end": {"hydrogen_is": "a hydroxyl", "hydrogen": [{"nearest_O_Å": 0.995, "next_O_Å": 1.78, "between_those_O_Å": 2.76, "nearest_O's_metals": "Ga at 1.86 Å (4 O), Zn at 2.05 Å (5 O), Zn at 2.19 Å (4 O)", "Bader_charge_e": 0.63}]}, "end_over_the_start_eV": {"r²SCAN": 0.28, "HSE06": 0.26, "DD-PBE0": 0.26, "HISS": 0.24, "HSE06, relaxed": 0.25}, "barrier_eV": {"r²SCAN": 0.46, "HSE06": 0.51, "DD-PBE0": 0.53, "HISS": 0.63, "HSE06, relaxed": 0.5}, "barrier's_range_across_methods": {"eV": 0.17, "percent_of_their_mean": 32}, "zero-point_change_eV": -0.14, "other_saddles_that_slow_it": [{"over_r²SCAN's_highest_eV": {"r²SCAN": -0.02, "HSE06": -0.04, "DD-PBE0": -0.06, "HISS": -0.11}, "imaginary_wavenumber_cm⁻¹": 47, "zero-point_change_eV": -0.01, "prefactor_THz": {"100 °C": 25.0, "250 °C": 26.0, "400 °C": 27.0}}], "rates": {"100 °C": {"prefactor_THz": 400.0, "log10_of_the_rate_per_second": {"r²SCAN": 7.3, "HSE06": 7.0, "DD-PBE0": 6.9, "HISS": 5.9, "HSE06, relaxed": 7.0}, "range_in_decades": 1.4, "H's_rate_over_D's": 1.1}, "250 °C": {"prefactor_THz": 150.0, "log10_of_the_rate_per_second": {"r²SCAN": 9.0, "HSE06": 8.8, "DD-PBE0": 8.7, "HISS": 7.9, "HSE06, relaxed": 8.8}, "range_in_decades": 1.1, "H's_rate_over_D's": 1.2}, "400 °C": {"prefactor_THz": 90.0, "log10_of_the_rate_per_second": {"r²SCAN": 9.9, "HSE06": 9.7, "DD-PBE0": 9.6, "HISS": 9.0, "HSE06, relaxed": 9.7}, "range_in_decades": 0.9, "H's_rate_over_D's": 1.2}}, "notes": ["Its rates, and H's over D's (in r²SCAN), count the other saddle given too, while the barrier and the prefactor beside them are those of r²SCAN's highest alone. A height over it is from single points at both saddles, as the search left them, with spin tested only at a narrow gap. Relaxed HSE06 takes HSE06's."]}, {"hop": "the proton moves to another O", "saddles_on_the_way": 2, "at_the_highest": "H turns on its O", "H_moves_Å": [2.74], "film's_change": {"furthest_move": "Zn by 1.10 Å", "move_over_0.5_Å": "1 Zn and 2 O", "bonds_broken": "1 Ga–O and 1 Zn–O", "bonds_made": "1 In–O and 2 Zn–O"}, "saddle": {"its_unstable_mode_moves_most": "H", "hydrogen": [{"nearest_O_Å": 0.982, "next_O_Å": 1.69, "between_those_O_Å": 2.53, "nearest_O's_metals": "Ga at 1.89 Å (4 O), Ga at 1.90 Å (4 O)", "Bader_charge_e": 0.61}], "atoms_within_3.5_Å_of_the_moving_H_xyz": "H 0.00 0.00 0.00; O -0.19 -0.71 -0.65; O 1.30 0.85 0.68; Zn -0.18 1.20 1.79; Ga 1.36 -1.76 -0.29; Ga -0.71 0.20 -2.22; O -1.70 1.58 0.60; Zn 1.39 2.05 -0.88; O -2.25 -1.54 1.26; O 0.34 1.70 -2.54; O 2.04 -1.92 1.44; O 0.05 -0.14 3.20; Zn -1.53 -2.84 0.01; O -2.52 0.31 -2.11; O 2.57 -1.36 -1.62; O 0.41 -3.36 -0.31", "imaginary_wavenumber_cm⁻¹": 232}, "end": {"hydrogen_is": "a hydroxyl", "hydrogen": [{"nearest_O_Å": 0.97, "next_O_Å": 1.84, "between_those_O_Å": 2.61, "nearest_O's_metals": "Zn at 2.07 Å (4 O), In at 2.14 Å (5 O), Zn at 2.27 Å (5 O)", "Bader_charge_e": 0.55}]}, "end_over_the_start_eV": {"r²SCAN": 0.2, "HSE06": 0.14, "DD-PBE0": 0.11, "HISS": -0.02, "HSE06, relaxed": 0.14}, "barrier_eV": {"r²SCAN": 0.49, "HSE06": 0.46, "DD-PBE0": 0.46, "HISS": 0.41, "HSE06, relaxed": 0.47}, "barrier's_range_across_methods": {"eV": 0.08, "percent_of_their_mean": 18}, "zero-point_change_eV": 0.01, "other_saddles_that_slow_it": [{"over_r²SCAN's_highest_eV": {"r²SCAN": -0.04, "HSE06": -0.08, "DD-PBE0": -0.08, "HISS": -0.12}, "imaginary_wavenumber_cm⁻¹": 70, "zero-point_change_eV": 0.04, "prefactor_THz": {"100 °C": 0.32, "250 °C": 0.4, "400 °C": 0.43}}], "rates": {"100 °C": {"prefactor_THz": 1.6, "log10_of_the_rate_per_second": {"r²SCAN": 5.2, "HSE06": 5.8, "DD-PBE0": 5.9, "HISS": 6.7, "HSE06, relaxed": 5.7}, "range_in_decades": 1.5, "H's_rate_over_D's": 1.1}, "250 °C": {"prefactor_THz": 1.8, "log10_of_the_rate_per_second": {"r²SCAN": 7.1, "HSE06": 7.5, "DD-PBE0": 7.6, "HISS": 8.2, "HSE06, relaxed": 7.5}, "range_in_decades": 1.1, "H's_rate_over_D's": 1.1}, "400 °C": {"prefactor_THz": 1.9, "log10_of_the_rate_per_second": {"r²SCAN": 8.1, "HSE06": 8.5, "DD-PBE0": 8.5, "HISS": 9.0, "HSE06, relaxed": 8.4}, "range_in_decades": 0.9, "H's_rate_over_D's": 1.1}}, "notes": ["Its rates, and H's over D's (in r²SCAN), count the other saddle given too, while the barrier and the prefactor beside them are those of r²SCAN's highest alone. A height over it is from single points at both saddles, as the search left them, with spin tested only at a narrow gap. Relaxed HSE06 takes HSE06's."]}, {"hop": "the proton moves to another O", "saddles_on_the_way": 3, "H_moves_Å": [2.5], "film's_change": {"furthest_move": "Zn by 1.05 Å", "move_over_0.5_Å": "2 Zn and 1 Ga", "bonds_broken": "1 Ga–O and 1 Zn–O", "bonds_made": "1 In–O and 2 Zn–O"}, "saddle": {"its_unstable_mode_moves_most": "H", "hydrogen": [{"nearest_O_Å": 1.049, "next_O_Å": 1.49, "between_those_O_Å": 2.46, "nearest_O's_metals": "Ga at 1.92 Å (4 O), Ga at 1.92 Å (4 O), Zn at 2.15 Å (5 O)", "Bader_charge_e": 0.62}], "atoms_within_3.5_Å_of_the_moving_H_xyz": "H 0.00 0.00 0.00; O 0.03 1.04 0.10; O 0.42 -1.36 0.42; Zn -1.52 -1.11 0.87; Ga 1.85 0.80 0.68; O -1.98 -0.80 -1.06; Ga -0.53 2.11 -1.38; Zn -0.37 2.12 1.93; O 0.13 1.04 -2.70; Zn -0.88 -0.67 -2.69; O -2.02 0.44 2.05; O 2.85 0.76 -0.84; O 2.22 -0.09 2.26; In 0.71 -3.02 -1.01; O 1.59 2.54 1.43; Zn 1.33 -2.36 2.00; O -2.34 2.22 -1.25", "imaginary_wavenumber_cm⁻¹": 150}, "end": {"hydrogen_is": "a hydroxyl", "hydrogen": [{"nearest_O_Å": 0.974, "next_O_Å": 1.79, "between_those_O_Å": 2.65, "nearest_O's_metals": "Zn at 2.05 Å (4 O), Zn at 2.13 Å (4 O), In at 2.23 Å (6 O)", "Bader_charge_e": 0.59}]}, "end_over_the_start_eV": {"r²SCAN": 0.33, "HSE06": 0.27, "DD-PBE0": 0.25, "HISS": 0.16, "HSE06, relaxed": 0.26}, "barrier_eV": {"r²SCAN": 0.9, "HSE06": 0.89, "DD-PBE0": 0.89, "HISS": 0.9, "HSE06, relaxed": 0.89}, "barrier's_range_across_methods": {"eV": 0.02, "percent_of_their_mean": 2}, "zero-point_change_eV": -0.04, "rates": {"100 °C": {"prefactor_THz": 7.8, "log10_of_the_rate_per_second": {"r²SCAN": 0.7, "HSE06": 0.9, "DD-PBE0": 0.9, "HISS": 0.8, "HSE06, relaxed": 0.9}, "range_in_decades": 0.2, "H's_rate_over_D's": 1.6}, "250 °C": {"prefactor_THz": 5.7, "log10_of_the_rate_per_second": {"r²SCAN": 4.1, "HSE06": 4.2, "DD-PBE0": 4.2, "HISS": 4.1, "HSE06, relaxed": 4.2}, "range_in_decades": 0.2, "H's_rate_over_D's": 1.4}, "400 °C": {"prefactor_THz": 4.7, "log10_of_the_rate_per_second": {"r²SCAN": 5.9, "HSE06": 6.0, "DD-PBE0": 6.0, "HISS": 6.0, "HSE06, relaxed": 6.0}, "range_in_decades": 0.1, "H's_rate_over_D's": 1.3}}}]}, {"charge": "−1", "start": {"hydrogen_is": "H on metal", "hydrogen": [{"nearest_O_Å": 2.589, "its_metals": "Zn at 1.59 Å (3 O)", "Bader_charge_e": -0.45}]}, "search": "40 relaxations at neighbouring places, 13 NEBs and 19 saddles", "ionising": "It can give electrons to the conduction band, as it becomes a hydroxyl. In r²SCAN the lowest such way found has its top 0.93 eV over the start. That is only an upper bound, and has no rate, since the band lies well over its true edge at this k-point.", "hops": "None with a converged saddle and its electrons trapped all the way was found within about 2.5 eV, which doesn't show that there is none."}], "note_on_the_runs": "A run of rough relaxations has up to four, with the time of all and the steps of the longest.", "run_times": ["rough r²SCAN relaxations of a search, in our DFT code, 17 runs (157 atoms): 68 to 470 s each on 8 vCPUs (AMD EPYC, Intel Xeon).", "rough r²SCAN bands, with their saddles and descents, in our DFT code, 40 runs (157 atoms): 90 to 2,560 s each on 8 vCPUs (AMD EPYC, Intel Xeon).", "r²SCAN saddle search and single point, in our DFT code, 4 runs (157 atoms): 262 to 584 s each on 8 vCPUs (AMD EPYC).", "single points in HSE06, DD-PBE0, HISS, with the search for lower states, in our DFT code, 6 runs (157 atoms): 34 to 53 s each on one H200.", "HSE06 saddle search and single point, in our DFT code, 3 runs (157 atoms): 26 to 45 s each on one H200.", "r²SCAN relaxation and single point, in our DFT code, 3 runs (157 atoms): 221 to 233 s each on 8 vCPUs (AMD EPYC).", "HSE06 relaxation and single point, in our DFT code, 3 runs (157 atoms): 26 to 30 s each on one H200.", "the whole cell's rough r²SCAN force constants, by finite differences, in our DFT code, 4 runs (157 atoms): 146 to 227 s each on one H200.", "the whole cell's rough r²SCAN force constants, by finite differences, in our DFT code, 2 runs (157 atoms): 174 to 192 s each on one H100.", "single points in r²SCAN, HSE06, DD-PBE0, HISS, with the search for lower states, in our DFT code, 4 runs (157 atoms): 41 to 78 s each on one H100."]}